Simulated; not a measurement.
{"formula": "ZnSb", "space_group": "Pbca", "property": "point defect", "of": {"defect": "interstitial H"}, "method": {"name": "HSE06 supercell at one k-point, with the atoms held where r²SCAN left them after a search in PBEsol, and corrected for its size", "program": "VASP 6.6.1, with our DFT code for the band gap and the permittivities, our DFT code for the step to the valence-band top, and pydefect 0.10.1 for the correction", "known_error": "Hydrogen's levels were 0.09 eV from measured ones on average in eight semiconductors. Any check of this hybrid's levels against measurement, here or in the notes, used r²SCAN's step from the supercell's highest filled level to the valence-band top. None was repeated with the hybrid's own step, which is used here. That step is calculated in our DFT code, and is taken to be the same in VASP."}, "notes": ["Charges from +1 to −1 were calculated, in a supercell of 48 atoms whose images lie 9.9 Å apart. There, at one mean-value k-point, away from Γ, VASP relaxed twelve defect structures with PBEsol, and then, with r²SCAN, the best at each charge that the defect held. A relaxation stops, often at its first step in the second functional, once it is predicted to gain under 4 meV more in the first or 8 meV in the second, and that gain is counted. One that runs out of steps may have up to 50 meV left. The size correction (after Kumagai and Oba) uses a static permittivity of 24 to 30 by axis.", "Only the nearest neighbours are listed, so longer bonds may be left out."], "caution": "Some of these results are doubtful; see the notes after them.", "values": {"host_band_gap_eV": 0.62, "stable_charges": [1, -1], "transition_levels": [{"charges": "+1/-1", "above_valence_band_eV": 0.23, "below_conduction_band_eV": 0.39}]}, "structure": {"cell": {"a": 6.218, "b": 7.732, "c": 8.136}, "sites": [["Zn", "8c", 0.0366, 0.1041, 0.1267], ["Sb", "8c", 0.1416, 0.5832, 0.8913]], "relaxed_in": "r²SCAN", "starting_structure": "a measured one from the Crystallography Open Database"}, "ground_state": {"method": "r²SCAN", "program": "our DFT code", "energy_above_hull_meV_per_atom": 1, "magnetic_order": "none"}, "notes_on_the_results": {"notes": ["VASP then ran HSE06 on three of the defect's structures and on the perfect cell, with the atoms held. Those are the states that were stable in r²SCAN or might become so, and the hybrid hasn't tested any other charge. The valence-band top is the perfect cell's highest level, moved by HSE06's own step from its k-point to the true top, and the gap of 0.6 eV is HSE06's by our DFT code. These values leave out spin–orbit coupling, which narrows the ground state's gap by 0.02 eV. The step from the perfect cell's highest filled level to the valence-band top is 0.29 eV, by two HSE06 runs in our DFT code on r²SCAN's structures: the perfect supercell at its one k-point, and the crystal's own cell on a k-mesh. Having only one k-point shifts that level, usually downwards through the exact exchange, and counting the step from it cancels that error.", "As the Fermi level rises through the gap, the defect's charge goes from +1 to −1. (+1/−1) lies 0.23 eV above the valence-band top and 0.39 eV below the conduction-band bottom. It takes more than one electron at once (negative U), and there the charge 0 lies 0.22 eV higher by a hydrogen-like estimate.", "Counting from the valence-band top, the study from r²SCAN's energies, in the same gap, has (+1/−1) at 0.17 eV.", "At a charge of +1, it has 1 Sb at 1.79 Å and 1 Zn at 1.84 Å. At a charge of −1, it has 1 Zn at 1.76 Å and 1 Sb at 1.90 Å.", "Another form of this crystal is 2 meV per atom lower, so this one may be unstable to a distortion that this supercell can't hold.", "The remaining notes are on the crystal's structure and ground state.", "In r²SCAN, a gap as narrow as this crystal's is often half the real one, or less."]}, "run_times": {"this_property": ["Our DFT code, r²SCAN single point (16 atoms, 24 k-points): 13 s on 4 vCPUs (AMD EPYC).", "Our DFT code, HSE06 single point with band energies (16 atoms, 54 k-points, bands at 8 k-points): 8.9 min on 16 vCPUs (AMD EPYC).", "Our DFT code, r²SCAN single point with band energies (16 atoms, 54 k-points, bands at 4 k-points): 18 s on 4 vCPUs (AMD EPYC).", "Our DFT code, r²SCAN DFPT Γ-point phonons, permittivity and Born charges with their ground state (16 atoms, 96 k-points, 8×8×8 k-mesh for the density and further k-points of its own for the field's response): 6.2 min on 16 vCPUs (AMD EPYC).", "pydefect, finite-size charge corrections, 14 runs: 2 s each on 4 vCPUs, summing to 28 s.", "Our DFT code, HSE06 single point of the perfect supercell for the step to the valence-band top (48 atoms, 1 k-point): 8 s on 16 vCPUs (Intel Xeon).", "Our DFT code, HSE06 single point with band edges for the step to the valence-band top (16 atoms, 48 k-points): 15 s on 16 vCPUs (Intel Xeon).", "Its runs, timed or not, include those on the perfect crystal, and the semilocal search for the defect's structures."]}}